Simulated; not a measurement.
{"material": "amorphous Hf₀.₈Ca₀.₂O₁.₈ on GaN", "family": "amorphous insulators on GaN and silicon carbide", "design": {"channel": "GaN", "host": "Hf", "guest": "Ca", "share": 0.2, "nitrogen": 0}, "what": "one periodic stack of amorphous Hf₀.₈Ca₀.₂O₁.₈ and GaN(0001), with two interfaces", "formula": "Ca8Ga120Hf32H18N120O81", "method": "Quenched from the melt with the learned potential PET-MAD, and partly relaxed in r²SCAN with the channel's inner planes held. The barriers use this stack's line-up, HSE06 edges for the channel, and dielectric-dependent PBE0 edges for the vibrating glass. The channel is two mirrored halves, whose backs are capped with hydrogen and face each other across a gap.", "check_against_measurements": {"summary": "Barriers for holes were compared with 18 photoemission values from three groups, mostly of simple oxides on GaN. A change of insulator within one group's values was 0.63 eV off, against 1.03 eV for predicting no change, but among the metal oxides alone it was hardly better than predicting no change. Barriers for electrons failed the same check (1.6 eV off, no better than no change), and oxynitrides, the interface's own dipole and the other properties are unchecked.", "properties": {"barrier for holes": {"bar": "missed, with an error in a change of 0.63 eV, where 0.5 was allowed and predicting no change gives 1.03", "least_change_taken_as_resolved": "0.65 eV"}}, "failed": {"barrier for electrons": "an error in a change of 1.63 eV, against a bar of 0.50 and 1.60 for predicting no change"}}, "caveats": ["The hybrid's gaps of these glasses can miss those of real films by about 2 eV either way. Silica's is 9.9 eV against a measured 8.9 (Afanas'ev and Stesmans, 2000), and MgO's barriers on GaN are 2.3 eV for holes and 0.1 for electrons, against a measured 1.2 and 2.8 (Supardan and colleagues, 2019)."], "caution": "Some of these results are doubtful; see the notes after them.", "against_photoemission": "This very pair wasn't compared. In the check's HfO₂ on GaN, the barrier for holes is 0.31 eV above the median of 2 series of measurements (whose values span 1.3 eV). This design may miss by another amount.", "quench_ps": 13.8, "barriers_ev": {"electrons": 1.703, "holes": 1.378}, "r2scan_gap_at_one_k_point_ev": 2.43, "largest_force_left_ev_angstrom": 0.039, "structure_from_learned_potential": {"lattice_angstrom": [[9.567, 5.524, 0.0], [-9.567, 5.524, 0.0], [0.0, 0.0, 46.388]], "sites_fractional": [["Ga", 0.0036, 0.4999, 0.6087], ["Ga", 0.1673, 0.8319, 0.6046], ["Ga", 0.9961, 0.9927, 0.6055], ["Ga", 0.1603, 0.3262, 0.6041], ["Ga", 0.3314, 0.6594, 0.6026], ["Ga", 0.3316, 0.1665, 0.6046], ["Ga", 0.5006, 0.4966, 0.6055], ["Ga", 0.6629, 0.831, 0.6018], ["Ga", 0.4958, 0.9969, 0.6046], ["Ga", 0.6601, 0.3246, 0.6056], ["Ga", 0.8293, 0.6602, 0.6052], ["Ga", 0.8333, 0.1628, 0.6051], ["N", 0.1653, 0.6644, 0.5913], ["N", 0.333, 0.001, 0.5906], ["N", 0.1608, 0.1592, 0.591], ["N", 0.3314, 0.4902, 0.5908], ["N", 0.4968, 0.8319, 0.5899], ["N", 0.4991, 0.3309, 0.5908], ["N", 0.6643, 0.6625, 0.5909], ["N", 0.8333, 0.9964, 0.5905], ["N", 0.6659, 0.1625, 0.5918], ["N", 0.8318, 0.4936, 0.5934], ["N", 0.9952, 0.8265, 0.5915], ["N", 0.9978, 0.3334, 0.5916], ["Ga", 0.1657, 0.666, 0.5492], ["Ga", 0.3335, 0.0004, 0.5488], ["Ga", 0.1658, 0.1654, 0.5489], ["Ga", 0.3334, 0.4981, 0.5488], ["Ga", 0.4994, 0.8336, 0.5482], ["Ga", 0.4999, 0.333, 0.5489], ["Ga", 0.6663, 0.6654, 0.5487], ["Ga", 0.8342, 0.0002, 0.5486], ["Ga", 0.6667, 0.1662, 0.5493], ["Ga", 0.8337, 0.4988, 0.5501], ["Ga", 0.9993, 0.8326, 0.5492], ["Ga", 0.9997, 0.3341, 0.5494], ["N", 0.0, 0.5, 0.5351], ["N", 0.1667, 0.8333, 0.5351], ["N", 0.0, 0.0, 0.5351], ["N", 0.1667, 0.3333, 0.5351], ["N", 0.3333, 0.6667, 0.5351], ["N", 0.3333, 0.1667, 0.5351], ["N", 0.5, 0.5, 0.5351], ["N", 0.6667, 0.8333, 0.5351], ["N", 0.5, 0.0, 0.5351], ["N", 0.6667, 0.3333, 0.5351], ["N", 0.8333, 0.6667, 0.5351], ["N", 0.8333, 0.1667, 0.5351], ["Ga", 0.0, 0.5, 0.4929], ["Ga", 0.1667, 0.8333, 0.4929], ["Ga", 0.0, 0.0, 0.4929], ["Ga", 0.1667, 0.3333, 0.4929], ["Ga", 0.3333, 0.6667, 0.4929], ["Ga", 0.3333, 0.1667, 0.4929], ["Ga", 0.5, 0.5, 0.4929], ["Ga", 0.6667, 0.8333, 0.4929], ["Ga", 0.5, 0.0, 0.4929], ["Ga", 0.6667, 0.3333, 0.4929], ["Ga", 0.8333, 0.6667, 0.4929], ["Ga", 0.8333, 0.1667, 0.4929], ["N", 0.1667, 0.6667, 0.4791], ["N", 0.3333, 1.0, 0.4791], ["N", 0.1667, 0.1667, 0.4791], ["N", 0.3333, 0.5, 0.4791], ["N", 0.5, 0.8333, 0.4791], ["N", 0.5, 0.3333, 0.4791], ["N", 0.6667, 0.6667, 0.4791], ["N", 0.8333, 1.0, 0.4791], ["N", 0.6667, 0.1667, 0.4791], ["N", 0.8333, 0.5, 0.4791], ["N", 0.0, 0.8333, 0.4791], ["N", 1.0, 0.3333, 0.4791], ["Ga", 0.1667, 0.6667, 0.4369], ["Ga", 0.3333, 1.0, 0.4369], ["Ga", 0.1667, 0.1667, 0.4369], ["Ga", 0.3333, 0.5, 0.4369], ["Ga", 0.5, 0.8333, 0.4369], ["Ga", 0.5, 0.3333, 0.4369], ["Ga", 0.6667, 0.6667, 0.4369], ["Ga", 0.8333, 1.0, 0.4369], ["Ga", 0.6667, 0.1667, 0.4369], ["Ga", 0.8333, 0.5, 0.4369], ["Ga", 0.0, 0.8333, 0.4369], ["Ga", 1.0, 0.3333, 0.4369], ["N", 0.0, 0.5, 0.4231], ["N", 0.1667, 0.8333, 0.4231], ["N", 0.0, 0.0, 0.4231], ["N", 0.1667, 0.3333, 0.4231], ["N", 0.3333, 0.6667, 0.4231], ["N", 0.3333, 0.1667, 0.4231], ["N", 0.5, 0.5, 0.4231], ["N", 0.6667, 0.8333, 0.4231], ["N", 0.5, 0.0, 0.4231], ["N", 0.6667, 0.3333, 0.4231], ["N", 0.8333, 0.6667, 0.4231], ["N", 0.8333, 0.1667, 0.4231], ["Ga", 0.0, 0.5, 0.3809], ["Ga", 0.1667, 0.8333, 0.3809], ["Ga", 0.0, 0.0, 0.3809], ["Ga", 0.1667, 0.3333, 0.3809], ["Ga", 0.3333, 0.6667, 0.3809], ["Ga", 0.3333, 0.1667, 0.3809], ["Ga", 0.5, 0.5, 0.3809], ["Ga", 0.6667, 0.8333, 0.3809], ["Ga", 0.5, 0.0, 0.3809], ["Ga", 0.6667, 0.3333, 0.3809], ["Ga", 0.8333, 0.6667, 0.3809], ["Ga", 0.8333, 0.1667, 0.3809], ["N", 0.1667, 0.6667, 0.3671], ["N", 0.3333, 1.0, 0.3671], ["N", 0.1667, 0.1667, 0.3671], ["N", 0.3333, 0.5, 0.3671], ["N", 0.5, 0.8333, 0.3671], ["N", 0.5, 0.3333, 0.3671], ["N", 0.6667, 0.6667, 0.3671], ["N", 0.8333, 1.0, 0.3671], ["N", 0.6667, 0.1667, 0.3671], ["N", 0.8333, 0.5, 0.3671], ["N", 0.0, 0.8333, 0.3671], ["N", 1.0, 0.3333, 0.3671], ["H", 0.3333, 1.0, 0.3451], ["H", 0.1667, 0.1667, 0.3451], ["H", 0.3333, 0.5, 0.3451], ["H", 0.5, 0.8333, 0.3451], ["H", 0.6667, 0.6667, 0.3451], ["H", 0.6667, 0.1667, 0.3451], ["H", 0.8333, 0.5, 0.3451], ["H", 0.0, 0.8333, 0.3451], ["H", 1.0, 0.3333, 0.3451], ["Ga", 0.9953, 0.496, 0.0015], ["Ga", 0.1651, 0.8308, 0.9993], ["Ga", 0.0004, 0.9983, 0.9987], ["Ga", 0.1646, 0.3299, 0.0014], ["Ga", 0.3352, 0.6651, 0.0009], ["Ga", 0.3342, 0.1683, 0.9996], ["Ga", 0.5012, 0.4991, 0.9962], ["Ga", 0.6622, 0.833, 0.0012], ["Ga", 0.4982, 0.0002, 0.0005], ["Ga", 0.6642, 0.3311, 0.9984], ["Ga", 0.8277, 0.6684, 0.998], ["Ga", 0.8316, 0.1624, 0.0038], ["N", 0.165, 0.6642, 0.0135], ["N", 0.3299, 0.999, 0.013], ["N", 0.1662, 0.1639, 0.0142], ["N", 0.3351, 0.497, 0.0127], ["N", 0.4966, 0.8338, 0.0147], ["N", 0.4993, 0.335, 0.013], ["N", 0.6607, 0.6641, 0.0133], ["N", 0.8335, 0.9947, 0.0144], ["N", 0.6646, 0.1666, 0.0144], ["N", 0.8298, 0.5012, 0.0124], ["N", 0.9986, 0.8301, 0.0128], ["N", 0.9988, 0.3322, 0.0151], ["Ga", 0.1667, 0.6668, 0.0558], ["Ga", 0.3326, 0.9999, 0.0556], ["Ga", 0.1666, 0.1658, 0.0559], ["Ga", 0.3348, 0.4995, 0.0554], ["Ga", 0.4997, 0.8337, 0.0564], ["Ga", 0.4999, 0.3342, 0.0552], ["Ga", 0.6655, 0.6654, 0.0554], ["Ga", 0.8339, 0.9985, 0.0563], ["Ga", 0.6658, 0.1672, 0.0562], ["Ga", 0.8322, 0.5003, 0.0553], ["Ga", 0.9996, 0.8327, 0.0552], ["Ga", 0.0005, 0.3337, 0.0568], ["N", 0.0, 0.5, 0.0698], ["N", 0.1667, 0.8333, 0.0698], ["N", 0.0, 0.0, 0.0698], ["N", 0.1667, 0.3333, 0.0698], ["N", 0.3333, 0.6667, 0.0698], ["N", 0.3333, 0.1667, 0.0698], ["N", 0.5, 0.5, 0.0698], ["N", 0.6667, 0.8333, 0.0698], ["N", 0.5, 0.0, 0.0698], ["N", 0.6667, 0.3333, 0.0698], ["N", 0.8333, 0.6667, 0.0698], ["N", 0.8333, 0.1667, 0.0698], ["Ga", 0.0, 0.5, 0.112], ["Ga", 0.1667, 0.8333, 0.112], ["Ga", 0.0, 0.0, 0.112], ["Ga", 0.1667, 0.3333, 0.112], ["Ga", 0.3333, 0.6667, 0.112], ["Ga", 0.3333, 0.1667, 0.112], ["Ga", 0.5, 0.5, 0.112], ["Ga", 0.6667, 0.8333, 0.112], ["Ga", 0.5, 0.0, 0.112], ["Ga", 0.6667, 0.3333, 0.112], ["Ga", 0.8333, 0.6667, 0.112], ["Ga", 0.8333, 0.1667, 0.112], ["N", 0.1667, 0.6667, 0.1258], ["N", 0.3333, 1.0, 0.1258], ["N", 0.1667, 0.1667, 0.1258], ["N", 0.3333, 0.5, 0.1258], ["N", 0.5, 0.8333, 0.1258], ["N", 0.5, 0.3333, 0.1258], ["N", 0.6667, 0.6667, 0.1258], ["N", 0.8333, 1.0, 0.1258], ["N", 0.6667, 0.1667, 0.1258], ["N", 0.8333, 0.5, 0.1258], ["N", 0.0, 0.8333, 0.1258], ["N", 1.0, 0.3333, 0.1258], ["Ga", 0.1667, 0.6667, 0.168], ["Ga", 0.3333, 1.0, 0.168], ["Ga", 0.1667, 0.1667, 0.168], ["Ga", 0.3333, 0.5, 0.168], ["Ga", 0.5, 0.8333, 0.168], ["Ga", 0.5, 0.3333, 0.168], ["Ga", 0.6667, 0.6667, 0.168], ["Ga", 0.8333, 1.0, 0.168], ["Ga", 0.6667, 0.1667, 0.168], ["Ga", 0.8333, 0.5, 0.168], ["Ga", 0.0, 0.8333, 0.168], ["Ga", 1.0, 0.3333, 0.168], ["N", 0.0, 0.5, 0.1818], ["N", 0.1667, 0.8333, 0.1818], ["N", 0.0, 0.0, 0.1818], ["N", 0.1667, 0.3333, 0.1818], ["N", 0.3333, 0.6667, 0.1818], ["N", 0.3333, 0.1667, 0.1818], ["N", 0.5, 0.5, 0.1818], ["N", 0.6667, 0.8333, 0.1818], ["N", 0.5, 0.0, 0.1818], ["N", 0.6667, 0.3333, 0.1818], ["N", 0.8333, 0.6667, 0.1818], ["N", 0.8333, 0.1667, 0.1818], ["Ga", 0.0, 0.5, 0.224], ["Ga", 0.1667, 0.8333, 0.224], ["Ga", 0.0, 0.0, 0.224], ["Ga", 0.1667, 0.3333, 0.224], ["Ga", 0.3333, 0.6667, 0.224], ["Ga", 0.3333, 0.1667, 0.224], ["Ga", 0.5, 0.5, 0.224], ["Ga", 0.6667, 0.8333, 0.224], ["Ga", 0.5, 0.0, 0.224], ["Ga", 0.6667, 0.3333, 0.224], ["Ga", 0.8333, 0.6667, 0.224], ["Ga", 0.8333, 0.1667, 0.224], ["N", 0.1667, 0.6667, 0.2378], ["N", 0.3333, 1.0, 0.2378], ["N", 0.1667, 0.1667, 0.2378], ["N", 0.3333, 0.5, 0.2378], ["N", 0.5, 0.8333, 0.2378], ["N", 0.5, 0.3333, 0.2378], ["N", 0.6667, 0.6667, 0.2378], ["N", 0.8333, 1.0, 0.2378], ["N", 0.6667, 0.1667, 0.2378], ["N", 0.8333, 0.5, 0.2378], ["N", 0.0, 0.8333, 0.2378], ["N", 1.0, 0.3333, 0.2378], ["H", 0.3333, 1.0, 0.2597], ["H", 0.1667, 0.1667, 0.2597], ["H", 0.3333, 0.5, 0.2597], ["H", 0.5, 0.8333, 0.2597], ["H", 0.6667, 0.6667, 0.2597], ["H", 0.6667, 0.1667, 0.2597], ["H", 0.8333, 0.5, 0.2597], ["H", 0.0, 0.8333, 0.2597], ["H", 1.0, 0.3333, 0.2597], ["Hf", 0.1782, 0.6415, 0.9408], ["Hf", 0.3531, 0.3217, 0.8085], ["O", 0.1904, 0.2801, 0.7757], ["O", 0.3973, 0.5671, 0.7449], ["Ca", 0.9916, 0.8231, 0.9303], ["Hf", 0.9277, 0.8554, 0.7287], ["O", 0.346, 0.5058, 0.8041], ["O", 0.0035, 0.0347, 0.805], ["O", 0.2591, 0.7807, 0.9069], ["Hf", 0.2307, 0.483, 0.7693], ["O", 0.3231, 0.3193, 0.9049], ["Hf", 0.6774, 0.0193, 0.9361], ["O", 0.4635, 0.8706, 0.7398], ["O", 0.7924, 0.7158, 0.9001], ["O", 0.8495, 0.1479, 0.6438], ["O", 0.2951, 0.9892, 0.7626], ["O", 0.871, 0.967, 0.6972], ["O", 0.1741, 0.8166, 0.9581], ["Hf", 0.782, 0.328, 0.8812], ["O", 0.7687, 0.9294, 0.9151], ["Ca", 0.8326, 0.7289, 0.7996], ["O", 0.6554, 0.2084, 0.8519], ["O", 0.1866, 0.0074, 0.9134], ["O", 0.5525, 0.4149, 0.8225], ["O", 0.633, 0.0066, 0.6869], ["O", 0.9708, 0.3078, 0.6955], ["O", 0.2876, 0.1147, 0.8194], ["O", 0.357, 0.6476, 0.6408], ["O", 0.7095, 0.7393, 0.8389], ["Hf", 0.4216, 0.7719, 0.8834], ["O", 0.6543, 0.8251, 0.642], ["O", 0.2113, 0.2759, 0.8465], ["O", 0.4869, 0.9854, 0.6449], ["O", 0.9814, 0.7521, 0.758], ["Ca", 0.2935, 0.1816, 0.7347], ["O", 0.8657, 0.1613, 0.8069], ["O", 0.1225, 0.4787, 0.9133], ["O", 0.3455, 0.1838, 0.9588], ["O", 0.8003, 0.2186, 0.9145], ["Hf", 0.6703, 0.4724, 0.6723], ["O", 0.4519, 0.1538, 0.9076], ["O", 0.0622, 0.5785, 0.7226], ["Hf", 0.9743, 0.1542, 0.7719], ["O", 0.0489, 0.0277, 0.7517], ["O", 0.6402, 0.8404, 0.9616], ["Hf", 0.3576, 0.979, 0.9288], ["O", 0.5263, 0.5116, 0.954], ["O", 0.5157, 0.9517, 0.9085], ["O", 0.6155, 0.1386, 0.731], ["O", 0.0111, 0.3523, 0.7575], ["Hf", 0.9841, 0.1417, 0.8415], ["Hf", 0.1475, 0.9733, 0.7938], ["Ca", 0.5091, 0.7233, 0.8163], ["O", 0.0775, 0.8798, 0.702], ["O", 0.0039, 0.484, 0.961], ["Ca", 0.2368, 0.8259, 0.7238], ["O", 0.1419, 0.3042, 0.9619], ["O", 0.727, 0.8096, 0.7454], ["O", 0.2914, 0.7407, 0.687], ["O", 0.3173, 0.1822, 0.6443], ["Hf", 0.9798, 0.569, 0.7636], ["O", 0.8894, 0.5136, 0.8647], ["O", 0.8327, 0.1539, 0.9643], ["Hf", 0.1747, 0.165, 0.9353], ["O", 0.6574, 0.5607, 0.7655], ["O", 0.9891, 0.9912, 0.8658], ["Hf", 0.6509, 0.9276, 0.7245], ["O", 0.5397, 0.6986, 0.8981], ["O", 0.1482, 0.303, 0.6444], ["O", 0.1507, 0.6006, 0.7857], ["O", 0.8552, 0.533, 0.8009], ["O", 0.7225, 0.3392, 0.6942], ["O", 0.4433, 0.2916, 0.7722], ["Hf", 0.9833, 0.3058, 0.9382], ["Hf", 0.6619, 0.0702, 0.8262], ["O", 0.0545, 0.2153, 0.91], ["Hf", 0.1921, 0.3918, 0.8813], ["Ca", 0.057, 0.6003, 0.8334], ["Hf", 0.6596, 0.7057, 0.9342], ["O", 0.6454, 0.327, 0.9596], ["O", 0.9823, 0.975, 0.6476], ["Hf", 0.5802, 0.6007, 0.7304], ["O", 0.6203, 0.192, 0.7937], ["O", 0.1739, 0.8656, 0.6428], ["Hf", 0.4972, 0.0348, 0.7659], ["O", 0.0304, 0.5171, 0.6477], ["O", 0.7923, 0.4083, 0.7521], ["Hf", 0.4704, 0.8055, 0.6657], ["O", 0.5113, 0.4776, 0.6462], ["O", 0.2836, 0.5869, 0.8643], ["O", 0.3722, 0.0674, 0.6945], ["O", 0.2655, 0.4717, 0.6906], ["Hf", 0.193, 0.0074, 0.6688], ["O", 0.0037, 0.3188, 0.8609], ["O", 0.8113, 0.7029, 0.9595], ["Hf", 0.828, 0.285, 0.7265], ["Hf", 0.6498, 0.3898, 0.7862], ["Hf", 0.7893, 0.8672, 0.8745], ["Hf", 0.9859, 0.1636, 0.6714], ["Hf", 0.1316, 0.5374, 0.6837], ["O", 0.333, 0.6585, 0.9611], ["Hf", 0.3259, 0.36, 0.6693], ["O", 0.6637, 0.4021, 0.8992], ["O", 0.7803, 0.0309, 0.8549], ["O", 0.1813, 0.1803, 0.6913], ["Hf", 0.5218, 0.3335, 0.931], ["O", 0.6237, 0.3004, 0.6458], ["O", 0.7993, 0.6484, 0.6461], ["Ca", 0.699, 0.5459, 0.8623], ["O", 0.8214, 0.1009, 0.7421], ["O", 0.7644, 0.6643, 0.7007], ["O", 0.5578, 0.9324, 0.7932], ["O", 0.0678, 0.8069, 0.816], ["Ca", 0.2793, 0.129, 0.8714], ["O", 0.5045, 0.4236, 0.7009], ["O", 0.5056, 0.8777, 0.848], ["O", 0.0298, 0.0074, 0.9596], ["Hf", 0.5646, 0.1398, 0.6784], ["O", 0.5015, 0.0068, 0.9606], ["O", 0.5834, 0.7529, 0.6962], ["Hf", 0.7877, 0.8095, 0.6672]]}, "structure_after_r2scan": {"lattice_angstrom": [[9.567, 5.524, 0.0], [-9.567, 5.524, 0.0], [0.0, 0.0, 46.388]], "sites_fractional": [["Ga", 0.0044, 0.5011, 0.6085], ["Ga", 0.168, 0.8334, 0.6049], ["Ga", 0.9973, 0.9942, 0.6056], ["Ga", 0.1613, 0.3274, 0.6042], ["Ga", 0.3325, 0.661, 0.6033], ["Ga", 0.3326, 0.1679, 0.6044], ["Ga", 0.5017, 0.4975, 0.6054], ["Ga", 0.6638, 0.8316, 0.6023], ["Ga", 0.4967, 0.997, 0.604], ["Ga", 0.6619, 0.3268, 0.605], ["Ga", 0.8304, 0.6616, 0.6053], ["Ga", 0.8341, 0.1637, 0.6054], ["N", 0.1668, 0.6661, 0.5914], ["N", 0.3339, 0.0021, 0.5906], ["N", 0.1616, 0.1604, 0.5909], ["N", 0.3324, 0.492, 0.5911], ["N", 0.498, 0.832, 0.5899], ["N", 0.5, 0.3321, 0.5905], ["N", 0.6651, 0.6636, 0.5909], ["N", 0.8338, 0.9972, 0.5907], ["N", 0.6668, 0.1634, 0.5916], ["N", 0.8331, 0.4954, 0.5931], ["N", 0.9964, 0.828, 0.5916], ["N", 0.9985, 0.334, 0.5916], ["Ga", 0.166, 0.6664, 0.5494], ["Ga", 0.3334, 0.0005, 0.5488], ["Ga", 0.1658, 0.1656, 0.549], ["Ga", 0.3335, 0.4985, 0.549], ["Ga", 0.4996, 0.8335, 0.5483], ["Ga", 0.5, 0.3333, 0.5488], ["Ga", 0.6664, 0.6657, 0.5488], ["Ga", 0.8343, 0.0003, 0.5488], ["Ga", 0.667, 0.1663, 0.5492], ["Ga", 0.834, 0.4994, 0.55], ["Ga", 0.9994, 0.8328, 0.5493], ["Ga", 0.9998, 0.3342, 0.5495], ["N", 0.0, 0.5, 0.5351], ["N", 0.1667, 0.8333, 0.5351], ["N", 0.0, 0.0, 0.5351], ["N", 0.1667, 0.3333, 0.5351], ["N", 0.3333, 0.6667, 0.5351], ["N", 0.3333, 0.1667, 0.5351], ["N", 0.5, 0.5, 0.5351], ["N", 0.6667, 0.8333, 0.5351], ["N", 0.5, 0.0, 0.5351], ["N", 0.6667, 0.3333, 0.5351], ["N", 0.8333, 0.6667, 0.5351], ["N", 0.8333, 0.1667, 0.5351], ["Ga", 0.0, 0.5, 0.4929], ["Ga", 0.1667, 0.8333, 0.4929], ["Ga", 0.0, 0.0, 0.4929], ["Ga", 0.1667, 0.3333, 0.4929], ["Ga", 0.3333, 0.6667, 0.4929], ["Ga", 0.3333, 0.1667, 0.4929], ["Ga", 0.5, 0.5, 0.4929], ["Ga", 0.6667, 0.8333, 0.4929], ["Ga", 0.5, 0.0, 0.4929], ["Ga", 0.6667, 0.3333, 0.4929], ["Ga", 0.8333, 0.6667, 0.4929], ["Ga", 0.8333, 0.1667, 0.4929], ["N", 0.1667, 0.6667, 0.4791], ["N", 0.3333, 1.0, 0.4791], ["N", 0.1667, 0.1667, 0.4791], ["N", 0.3333, 0.5, 0.4791], ["N", 0.5, 0.8333, 0.4791], ["N", 0.5, 0.3333, 0.4791], ["N", 0.6667, 0.6667, 0.4791], ["N", 0.8333, 1.0, 0.4791], ["N", 0.6667, 0.1667, 0.4791], ["N", 0.8333, 0.5, 0.4791], ["N", 0.0, 0.8333, 0.4791], ["N", 1.0, 0.3333, 0.4791], ["Ga", 0.1667, 0.6667, 0.4369], ["Ga", 0.3333, 1.0, 0.4369], ["Ga", 0.1667, 0.1667, 0.4369], ["Ga", 0.3333, 0.5, 0.4369], ["Ga", 0.5, 0.8333, 0.4369], ["Ga", 0.5, 0.3333, 0.4369], ["Ga", 0.6667, 0.6667, 0.4369], ["Ga", 0.8333, 1.0, 0.4369], ["Ga", 0.6667, 0.1667, 0.4369], ["Ga", 0.8333, 0.5, 0.4369], ["Ga", 0.0, 0.8333, 0.4369], ["Ga", 1.0, 0.3333, 0.4369], ["N", 0.0, 0.5, 0.4231], ["N", 0.1667, 0.8333, 0.4231], ["N", 0.0, 0.0, 0.4231], ["N", 0.1667, 0.3333, 0.4231], ["N", 0.3333, 0.6667, 0.4231], ["N", 0.3333, 0.1667, 0.4231], ["N", 0.5, 0.5, 0.4231], ["N", 0.6667, 0.8333, 0.4231], ["N", 0.5, 0.0, 0.4231], ["N", 0.6667, 0.3333, 0.4231], ["N", 0.8333, 0.6667, 0.4231], ["N", 0.8333, 0.1667, 0.4231], ["Ga", 0.0, 0.5, 0.3809], ["Ga", 0.1667, 0.8333, 0.3809], ["Ga", 0.0, 0.0, 0.3809], ["Ga", 0.1667, 0.3333, 0.3809], ["Ga", 0.3333, 0.6667, 0.3809], ["Ga", 0.3333, 0.1667, 0.3809], ["Ga", 0.5, 0.5, 0.3809], ["Ga", 0.6667, 0.8333, 0.3809], ["Ga", 0.5, 0.0, 0.3809], ["Ga", 0.6667, 0.3333, 0.3809], ["Ga", 0.8333, 0.6667, 0.3809], ["Ga", 0.8333, 0.1667, 0.3809], ["N", 0.1667, 0.6667, 0.3671], ["N", 0.3333, 1.0, 0.3671], ["N", 0.1667, 0.1667, 0.3671], ["N", 0.3333, 0.5, 0.3671], ["N", 0.5, 0.8333, 0.3671], ["N", 0.5, 0.3333, 0.3671], ["N", 0.6667, 0.6667, 0.3671], ["N", 0.8333, 1.0, 0.3671], ["N", 0.6667, 0.1667, 0.3671], ["N", 0.8333, 0.5, 0.3671], ["N", 0.0, 0.8333, 0.3671], ["N", 1.0, 0.3333, 0.3671], ["H", 0.3333, 1.0, 0.3451], ["H", 0.1667, 0.1667, 0.3451], ["H", 0.3333, 0.5, 0.3451], ["H", 0.5, 0.8333, 0.3451], ["H", 0.6667, 0.6667, 0.3451], ["H", 0.6667, 0.1667, 0.3451], ["H", 0.8333, 0.5, 0.3451], ["H", 0.0, 0.8333, 0.3451], ["H", 1.0, 0.3333, 0.3451], ["Ga", 0.9987, 0.5013, 0.0018], ["Ga", 0.1682, 0.8357, 0.9998], ["Ga", 0.0036, 0.0035, 0.9986], ["Ga", 0.1681, 0.3346, 0.0016], ["Ga", 0.3384, 0.6696, 0.0011], ["Ga", 0.3377, 0.1725, 0.9993], ["Ga", 0.5051, 0.5043, 0.996], ["Ga", 0.6662, 0.8389, 0.0011], ["Ga", 0.5013, 0.0046, 0.0006], ["Ga", 0.6671, 0.3351, 0.9985], ["Ga", 0.8304, 0.6735, 0.9979], ["Ga", 0.8349, 0.1673, 0.0039], ["N", 0.1686, 0.669, 0.0139], ["N", 0.3334, 0.0036, 0.0132], ["N", 0.17, 0.1682, 0.014], ["N", 0.3387, 0.5016, 0.0128], ["N", 0.5001, 0.8383, 0.0147], ["N", 0.5023, 0.3393, 0.0129], ["N", 0.6636, 0.6694, 0.0132], ["N", 0.8372, 1.0, 0.0145], ["N", 0.6677, 0.1706, 0.0145], ["N", 0.8324, 0.5056, 0.0125], ["N", 0.0013, 0.835, 0.0129], ["N", 0.0022, 0.3368, 0.0152], ["Ga", 0.1672, 0.6674, 0.056], ["Ga", 0.3331, 0.0007, 0.0556], ["Ga", 0.1671, 0.1661, 0.0558], ["Ga", 0.3353, 0.5002, 0.0554], ["Ga", 0.5002, 0.8343, 0.0563], ["Ga", 0.5002, 0.3348, 0.0551], ["Ga", 0.6656, 0.6661, 0.0553], ["Ga", 0.8343, 0.9991, 0.0563], ["Ga", 0.6661, 0.1676, 0.0562], ["Ga", 0.8324, 0.5009, 0.0552], ["Ga", 0.9998, 0.8333, 0.0552], ["Ga", 0.0008, 0.3342, 0.0568], ["N", 0.0, 0.5, 0.0698], ["N", 0.1667, 0.8333, 0.0698], ["N", 0.0, 0.0, 0.0698], ["N", 0.1667, 0.3333, 0.0698], ["N", 0.3333, 0.6667, 0.0698], ["N", 0.3333, 0.1667, 0.0698], ["N", 0.5, 0.5, 0.0698], ["N", 0.6667, 0.8333, 0.0698], ["N", 0.5, 0.0, 0.0698], ["N", 0.6667, 0.3333, 0.0698], ["N", 0.8333, 0.6667, 0.0698], ["N", 0.8333, 0.1667, 0.0698], ["Ga", 0.0, 0.5, 0.112], ["Ga", 0.1667, 0.8333, 0.112], ["Ga", 0.0, 0.0, 0.112], ["Ga", 0.1667, 0.3333, 0.112], ["Ga", 0.3333, 0.6667, 0.112], ["Ga", 0.3333, 0.1667, 0.112], ["Ga", 0.5, 0.5, 0.112], ["Ga", 0.6667, 0.8333, 0.112], ["Ga", 0.5, 0.0, 0.112], ["Ga", 0.6667, 0.3333, 0.112], ["Ga", 0.8333, 0.6667, 0.112], ["Ga", 0.8333, 0.1667, 0.112], ["N", 0.1667, 0.6667, 0.1258], ["N", 0.3333, 1.0, 0.1258], ["N", 0.1667, 0.1667, 0.1258], ["N", 0.3333, 0.5, 0.1258], ["N", 0.5, 0.8333, 0.1258], ["N", 0.5, 0.3333, 0.1258], ["N", 0.6667, 0.6667, 0.1258], ["N", 0.8333, 1.0, 0.1258], ["N", 0.6667, 0.1667, 0.1258], ["N", 0.8333, 0.5, 0.1258], ["N", 0.0, 0.8333, 0.1258], ["N", 1.0, 0.3333, 0.1258], ["Ga", 0.1667, 0.6667, 0.168], ["Ga", 0.3333, 1.0, 0.168], ["Ga", 0.1667, 0.1667, 0.168], ["Ga", 0.3333, 0.5, 0.168], ["Ga", 0.5, 0.8333, 0.168], ["Ga", 0.5, 0.3333, 0.168], ["Ga", 0.6667, 0.6667, 0.168], ["Ga", 0.8333, 1.0, 0.168], ["Ga", 0.6667, 0.1667, 0.168], ["Ga", 0.8333, 0.5, 0.168], ["Ga", 0.0, 0.8333, 0.168], ["Ga", 1.0, 0.3333, 0.168], ["N", 0.0, 0.5, 0.1818], ["N", 0.1667, 0.8333, 0.1818], ["N", 0.0, 0.0, 0.1818], ["N", 0.1667, 0.3333, 0.1818], ["N", 0.3333, 0.6667, 0.1818], ["N", 0.3333, 0.1667, 0.1818], ["N", 0.5, 0.5, 0.1818], ["N", 0.6667, 0.8333, 0.1818], ["N", 0.5, 0.0, 0.1818], ["N", 0.6667, 0.3333, 0.1818], ["N", 0.8333, 0.6667, 0.1818], ["N", 0.8333, 0.1667, 0.1818], ["Ga", 0.0, 0.5, 0.224], ["Ga", 0.1667, 0.8333, 0.224], ["Ga", 0.0, 0.0, 0.224], ["Ga", 0.1667, 0.3333, 0.224], ["Ga", 0.3333, 0.6667, 0.224], ["Ga", 0.3333, 0.1667, 0.224], ["Ga", 0.5, 0.5, 0.224], ["Ga", 0.6667, 0.8333, 0.224], ["Ga", 0.5, 0.0, 0.224], ["Ga", 0.6667, 0.3333, 0.224], ["Ga", 0.8333, 0.6667, 0.224], ["Ga", 0.8333, 0.1667, 0.224], ["N", 0.1667, 0.6667, 0.2378], ["N", 0.3333, 1.0, 0.2378], ["N", 0.1667, 0.1667, 0.2378], ["N", 0.3333, 0.5, 0.2378], ["N", 0.5, 0.8333, 0.2378], ["N", 0.5, 0.3333, 0.2378], ["N", 0.6667, 0.6667, 0.2378], ["N", 0.8333, 1.0, 0.2378], ["N", 0.6667, 0.1667, 0.2378], ["N", 0.8333, 0.5, 0.2378], ["N", 0.0, 0.8333, 0.2378], ["N", 1.0, 0.3333, 0.2378], ["H", 0.3333, 1.0, 0.2597], ["H", 0.1667, 0.1667, 0.2597], ["H", 0.3333, 0.5, 0.2597], ["H", 0.5, 0.8333, 0.2597], ["H", 0.6667, 0.6667, 0.2597], ["H", 0.6667, 0.1667, 0.2597], ["H", 0.8333, 0.5, 0.2597], ["H", 0.0, 0.8333, 0.2597], ["H", 1.0, 0.3333, 0.2597], ["Hf", 0.1844, 0.6533, 0.9412], ["Hf", 0.3644, 0.3422, 0.8087], ["O", 0.1992, 0.2986, 0.7764], ["O", 0.4047, 0.5714, 0.7441], ["Ca", 0.997, 0.8302, 0.9311], ["Hf", 0.9402, 0.8739, 0.7296], ["O", 0.3577, 0.5262, 0.8038], ["O", 0.0107, 0.0536, 0.8055], ["O", 0.2645, 0.7937, 0.9078], ["Hf", 0.2421, 0.5008, 0.7693], ["O", 0.3283, 0.3343, 0.9049], ["Hf", 0.6826, 0.0352, 0.9357], ["O", 0.4675, 0.8731, 0.7416], ["O", 0.798, 0.732, 0.9006], ["O", 0.8509, 0.1525, 0.6442], ["O", 0.3038, 0.0018, 0.7635], ["O", 0.8772, 0.975, 0.697], ["O", 0.1772, 0.8248, 0.9589], ["Hf", 0.8179, 0.3539, 0.8803], ["O", 0.7627, 0.9384, 0.9132], ["Ca", 0.838, 0.7395, 0.7989], ["O", 0.6832, 0.2371, 0.8523], ["O", 0.1885, 0.0161, 0.9134], ["O", 0.563, 0.4341, 0.8228], ["O", 0.6334, 0.0136, 0.6881], ["O", 0.9764, 0.3159, 0.6953], ["O", 0.2946, 0.1349, 0.8202], ["O", 0.3604, 0.6545, 0.6415], ["O", 0.7235, 0.7564, 0.8401], ["Hf", 0.4273, 0.7868, 0.8849], ["O", 0.658, 0.8287, 0.6425], ["O", 0.2184, 0.2996, 0.8468], ["O", 0.493, 0.9877, 0.6442], ["O", 0.9843, 0.7584, 0.7569], ["Ca", 0.3095, 0.1962, 0.7343], ["O", 0.878, 0.1857, 0.8075], ["O", 0.1239, 0.4912, 0.9133], ["O", 0.3503, 0.185, 0.9585], ["O", 0.809, 0.2333, 0.9149], ["Hf", 0.6736, 0.4777, 0.6726], ["O", 0.454, 0.168, 0.907], ["O", 0.0606, 0.584, 0.7215], ["Hf", 0.985, 0.1728, 0.7726], ["O", 0.063, 0.042, 0.753], ["O", 0.6506, 0.8559, 0.9616], ["Hf", 0.3627, 0.9956, 0.9292], ["O", 0.5332, 0.5195, 0.9543], ["O", 0.5199, 0.9695, 0.9086], ["O", 0.6309, 0.1376, 0.7354], ["O", 0.0179, 0.3693, 0.758], ["Hf", 0.9959, 0.1648, 0.8416], ["Hf", 0.1572, 0.995, 0.794], ["Ca", 0.5183, 0.7379, 0.8193], ["O", 0.0866, 0.8915, 0.7026], ["O", 0.0118, 0.495, 0.9617], ["Ca", 0.2418, 0.8322, 0.7251], ["O", 0.149, 0.3134, 0.9622], ["O", 0.7369, 0.8194, 0.7455], ["O", 0.2971, 0.7483, 0.688], ["O", 0.3218, 0.1876, 0.6439], ["Hf", 0.9836, 0.5755, 0.7632], ["O", 0.908, 0.5436, 0.8648], ["O", 0.8394, 0.1636, 0.9645], ["Hf", 0.1812, 0.1757, 0.9352], ["O", 0.6663, 0.5695, 0.7653], ["O", 0.0101, 0.0162, 0.8656], ["Hf", 0.6577, 0.9393, 0.726], ["O", 0.5245, 0.6962, 0.9018], ["O", 0.1514, 0.3078, 0.6443], ["O", 0.1625, 0.6218, 0.7841], ["O", 0.8644, 0.5459, 0.8008], ["O", 0.7191, 0.3372, 0.6949], ["O", 0.4506, 0.3071, 0.7729], ["Hf", 0.9899, 0.3167, 0.9389], ["Hf", 0.6731, 0.0872, 0.8275], ["O", 0.0617, 0.2283, 0.9102], ["Hf", 0.2041, 0.4111, 0.8826], ["Ca", 0.0713, 0.6277, 0.8325], ["Hf", 0.663, 0.7186, 0.9343], ["O", 0.6515, 0.3308, 0.9597], ["O", 0.9866, 0.9799, 0.6474], ["Hf", 0.5899, 0.6101, 0.7304], ["O", 0.6172, 0.1983, 0.7958], ["O", 0.179, 0.8718, 0.643], ["Hf", 0.5028, 0.0371, 0.7681], ["O", 0.0324, 0.5212, 0.6474], ["O", 0.7942, 0.4117, 0.7527], ["Hf", 0.4756, 0.8105, 0.6668], ["O", 0.5153, 0.4819, 0.646], ["O", 0.2918, 0.6042, 0.8641], ["O", 0.3812, 0.0772, 0.6938], ["O", 0.269, 0.479, 0.6902], ["Hf", 0.1984, 0.0143, 0.6688], ["O", 0.0063, 0.3371, 0.8628], ["O", 0.8149, 0.7105, 0.9598], ["Hf", 0.8344, 0.2929, 0.7268], ["Hf", 0.6573, 0.3996, 0.787], ["Hf", 0.8121, 0.8888, 0.8742], ["Hf", 0.9893, 0.1703, 0.6716], ["Hf", 0.1354, 0.5453, 0.6835], ["O", 0.3382, 0.6678, 0.9614], ["Hf", 0.33, 0.3673, 0.6695], ["O", 0.6848, 0.4169, 0.9003], ["O", 0.794, 0.0463, 0.8549], ["O", 0.1867, 0.1878, 0.6912], ["Hf", 0.5374, 0.3473, 0.9304], ["O", 0.6314, 0.3078, 0.6451], ["O", 0.8024, 0.6531, 0.6458], ["Ca", 0.7102, 0.5587, 0.8634], ["O", 0.8401, 0.1118, 0.7415], ["O", 0.7664, 0.6673, 0.7], ["O", 0.5757, 0.9439, 0.7947], ["O", 0.0751, 0.8268, 0.8154], ["Ca", 0.2775, 0.1403, 0.8714], ["O", 0.5073, 0.4285, 0.7009], ["O", 0.5162, 0.8969, 0.8497], ["O", 0.0339, 0.0171, 0.9595], ["Hf", 0.5687, 0.1447, 0.676], ["O", 0.5059, 0.0165, 0.9609], ["O", 0.5908, 0.7636, 0.6971], ["Hf", 0.7924, 0.8147, 0.6676]]}, "definitions": "The barrier for holes is the channel's valence edge less the insulator's, and that for electrons is the insulator's conduction edge less the channel's. By our own rule, the glass's valence edge passes over one filled level for every 20 anions, which in oxides usually puts it 0.2 to 0.7 eV under the highest, and with nitrogen can put it further. Its conduction edge passes over up to as many empty levels that are spread over fewer than ten atoms.", "notes_on_the_results": {"known_limit": "Against 12 measured cases on GaN and SiC, ten of this method's conduction edges were within about 0.8 eV, as often high as low. MgO's was about 3 eV too low, and that of an oxide of Al and Ti 1.5 eV too high. So a change in the barrier for electrons between insulators was no better than predicting none. "}, "run_times": ["r²SCAN and HSE06 on the channel's crystal (4 atoms): 11 s on 16 vCPUs (Intel Xeon).", "melt, quench and vibrations of the glass with PET-MAD, 6 runs (98 atoms): 2,226 to 2,984 s each on 4 vCPUs (AMD EPYC).", "r²SCAN relaxation of the glass in the DFT code, 6 runs (98 atoms): 132 to 1,008 s each on 16 vCPUs (AMD EPYC, Intel Xeon).", "levels of the glass in the DFT code, once with HSE06 and twice with dielectric-dependent PBE0, 6 runs (98 atoms): 414 to 530 s each on 16 vCPUs (AMD EPYC).", "melt and quench of the insulator on the channel with PET-MAD, 10 runs (289 atoms): 1,021 to 2,024 s each on 16 vCPUs (AMD EPYC, Intel Xeon).", "r²SCAN relaxation of the stack in the DFT code, 10 runs (379 atoms): 470 to 674 s each on 16 vCPUs (AMD EPYC, Intel Xeon)."]}